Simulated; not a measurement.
{"molecule": "Si(SiMe3)F2", "what": "The cross section and rate for the ionisation of difluoro(trimethylsilyl)silicon by electrons, with its polarisability, in the gas", "formula": "C3H9F2Si2", "ligands": {"SiMe3": "trimethylsilyl"}, "about": "Each species is calculated as one molecule in vacuum, in its lowest form found. Molecules are chosen to fill series, and some have never been made.", "series": ["The ions of SiF2X, in the gas", "The ions of Si(SiMe3)X2, in the gas"], "method": {"structure": "The lowest form found of the neutral, a doublet, from starts that the learned potential OrbMol-v2 proposed. It was relaxed in ωB97X-D3(BJ), in PySCF.", "cross_section": "The binary-encounter-Bethe (BEB) model of Kim and Rudd (Phys. Rev. A 50, 3954), a formula with no fitted constant, on the binding and kinetic energies of Hartree–Fock orbitals from PySCF 2.15.1. Those are in def2-TZVP. The level with the largest share (94%) of the orbital that ωB97X-D3(BJ)'s ion lacks is moved to ωB97M-V's vertical ionisation energy, as is any that lies above that, and the others keep Hartree–Fock's energies, which are often too deep. The rates depend strongly on those levels, so they're rougher than the peak. It's the total over all the ions that a collision gives, but leaves out excitation followed by autoionisation. Orbitals of like energies are listed together. Atoms beyond Ne have that basis uncontracted, and SBKJC core potentials, after Huo and Kim (Chem. Phys. Lett. 319, 576). Ionisation from those cores is left out.", "on_G₀W₀'s_levels": "The same sum, on ωB97X-D3(BJ)'s orbitals in that basis, with their binding energies from PySCF's G₀W₀ (density-fitted, by analytic continuation), and with no level moved. Each estimates a band of the photoelectron spectrum, without spin–orbit coupling, though beyond about 20 eV a real band often breaks up into satellites. Levels that DFT puts deeper than 40 eV only keep DFT's energies, and are marked so. A level's make-up is Löwdin's, in the free atoms' orbitals. Each spin has levels of its own, which only roughly stand for the ion's multiplets.", "dipole_and_polarisability": "ωB97M-V without its VV10 term, in PySCF, with all electrons in x2c-TZVPPall and diffuse functions. The polarisability is the electronic part alone, from the dipole in small static fields."}, "checks_against_measurements": ["On 13 measured peak cross sections of main-group molecules (etchants, CO2 and halides of Si, Ga, Ge and Sn), BEB on Hartree–Fock's levels is off by a mean of 1.54 Å² (20.6%), and it misses the limits that were set beforehand (20% in values, 50% in their differences, and 85% of those with the right sign). Its mean signed error is -9.8%, and its largest is 3.71 Å². Its differences between related molecules are 38% off, and 10 of the 11 that are clearly not zero have the right sign. On those 13, BEB on G₀W₀'s levels is off by 22.7%, and misses the limits too. On 7 more (alcohols, oxides of nitrogen and C2H2), which are too few to judge, the two are off by 12.5% and 20.6%, or 16.1% and 19.5% with a rough value for SiMe4.", "The rates, and the cross sections away from the peak, aren't checked.", "On 240 measured photoelectron bands up to 20 eV, of 50 small closed-shell molecules with no metal (matched in order), G₀W₀ is off by a mean of 0.24 eV (1.6%) and at most 1.0 eV, which passes the limit of 3% that was set beforehand. On 58 measured first bands of closed shells, many with heavy atoms, G₀W₀ is off by a mean of 0.15 eV (1.3%) and at most 0.5 eV, which passes the limit of 3% that was set beforehand. Radicals' aren't checked.", "On 16 measured polarisabilities (of hydrides, halides, three metallocenes and OsO4), ωB97M-V is off by a mean of 0.31 Å³ (3.6%), which passes the limit of 6% that was set beforehand, as do its trends. It had no case like this one, so this counts as unchecked."], "vertical_ionisation_energy_eV": {"ωB97M-V": 7.56, "PBE0-D3(BJ)": 7.78, "r²SCAN-D4": 7.74, "B2GP-PLYP-D3(BJ)": 7.72, "CCSD(T)": 7.75}, "Hartree–Fock_orbitals_[binding_eV,kinetic_eV,electrons]": [[8.9, 23.5, 1, "moved to the ionisation energy"], [11.4, 26.8, 1], [12.2, 28.2, 4], [12.7, 29.4, 1], [14.8, 26.5, 3], [15.1, 25.9, 3], [15.6, 24.3, 5], [15.9, 24.6, 1], [17.2, 33.8, 1], [17.2, 84.7, 3], [17.5, 39.5, 1], [17.8, 83.4, 1], [18.0, 74.5, 1], [18.5, 74.9, 1], [18.6, 62.4, 2], [19.1, 79.4, 2], [20.9, 65.4, 1], [21.4, 60.6, 1], [25.4, 33.0, 4], [26.7, 28.1, 2], [43.0, 102.7, 4], [305.2, 435.9, 6], [715.1, 1013.4, 4]], "BEB_cross_section_Å²": {"8 eV": 0.0677, "10 eV": 0.385, "12 eV": 0.696, "15 eV": 1.77, "20 eV": 4.97, "30 eV": 10.2, "50 eV": 14.7, "70 eV": 15.8, "100 eV": 15.6, "200 eV": 12.6, "500 eV": 7.5, "1000 eV": 4.58}, "its_peak": {"eV": 78, "Å²": 15.9}, "BEB_rate_coefficient_for_Maxwellian_electrons_m³_per_s": {"kT = 2 eV": {"value": 4.9e-16, "with_the_methods'_highest_and_lowest_ionisation_energies": [4.3e-16, 4.9e-16]}, "kT = 3 eV": {"value": 3.1e-15, "with_the_methods'_highest_and_lowest_ionisation_energies": [2.9e-15, 3.1e-15]}, "kT = 5 eV": {"value": 1.9e-14, "with_the_methods'_highest_and_lowest_ionisation_energies": [1.9e-14, 1.9e-14]}, "kT = 10 eV": {"value": 1e-13, "with_the_methods'_highest_and_lowest_ionisation_energies": [1e-13, 1e-13]}}, "on_G₀W₀'s_levels": {"G₀W₀_levels_[binding_eV,kinetic_eV,electrons,make-up]": [[8.1, 26.5, 1, "62% Si 3p"], [10.8, 32.2, 1, "33% Si 3p, 23% Si 3s"], [11.5, 29.4, 4, "64% C 2p"], [11.7, 33.0, 1, "28% C 2p, 25% Si 3p"], [14.0, 27.5, 3, "59% C 2p, 38% H 1s"], [14.3, 27.1, 1, "59% C 2p, 37% H 1s"], [14.3, 33.4, 2, "52% C 2p, 34% H 1s"], [14.8, 26.8, 2, "57% C 2p, 32% H 1s"], [14.8, 40.1, 1, "45% C 2p, 25% F 2p"], [14.8, 75.7, 2, "80% F 2p"], [14.9, 55.2, 2, "52% F 2p, 29% C 2p"], [15.0, 33.4, 2, "48% C 2p, 28% H 1s"], [15.4, 74.9, 1, "84% F 2p"], [15.8, 55.0, 1, "56% F 2p, 24% C 2p"], [15.8, 63.9, 2, "72% F 2p"], [16.2, 72.7, 1, "87% F 2p"], [16.5, 36.1, 1, "31% C 2p, 28% F 2p"], [16.7, 36.6, 1, "29% F 2p, 29% C 2p"], [16.9, 80.6, 2, "92% F 2p"], [18.8, 55.7, 2, "59% F 2p, 24% Si 3s"], [22.4, 33.9, 4, "52% C 2s, 37% H 1s"], [23.4, 28.0, 2, "48% C 2s, 32% H 1s"], [36.8, 103.0, 4, "86% F 2s"], [279.3, 435.5, 6, "99% C 1s", "DFT's"], [673.5, 1012.9, 4, "100% F 1s", "DFT's"]], "BEB_cross_section_Å²": {"10 eV": 0.242, "12 eV": 0.656, "15 eV": 2.02, "20 eV": 5.91, "30 eV": 11.7, "50 eV": 16.5, "70 eV": 17.6, "100 eV": 17.3, "200 eV": 13.9, "500 eV": 8.28, "1000 eV": 5.04}, "its_peak": {"eV": 76, "Å²": 17.7}, "BEB_rate_coefficient_for_Maxwellian_electrons_m³_per_s": {"kT = 2 eV": 4.3e-16, "kT = 3 eV": 3.3e-15, "kT = 5 eV": 2.2e-14, "kT = 10 eV": 1.2e-13}, "agreement": "Its first level, at 8.08 eV, is 7% above ωB97M-V's vertical ionisation energy. Its peak is 11% above that on Hartree–Fock's levels, and its rate at kT = 3 eV is 4% above theirs."}, "in_ωB97M-V": {"dipole_moment_D": 3.09, "mean_polarisability_Å³": 14.4}, "atoms_in_ωB97X-D3(BJ)_Å": "Si 0.000 0.000 0.000; C -0.602 3.158 -1.190; Si 0.636 1.777 -1.427; C 2.359 2.313 -0.926; C 0.608 1.125 -3.179; H -1.619 2.835 -1.465; H -0.339 4.023 -1.820; H -0.623 3.495 -0.142; H 2.375 2.654 0.121; H 3.073 1.481 -1.024; H 2.707 3.143 -1.562; H 1.295 0.272 -3.295; H -0.402 0.790 -3.464; H 0.919 1.909 -3.888; F 0.107 0.524 1.524; F 1.124 -1.155 -0.111", "run_times": ["ωB97X-D3(BJ) relaxations of a neutral species, with its vibrations, and its single points in four functionals and with spin–orbit coupling, and its ions at that structure, its Hartree–Fock orbitals and its dipole in small fields, in PySCF (16 atoms): 527 s on 8 vCPUs (AMD EPYC).", "ωB97X-D3(BJ) single points of a neutral and its cation, with the neutral's Hartree–Fock orbitals and G0W0 levels, in PySCF (16 atoms): 157 s on 8 vCPUs (AMD EPYC)."]}